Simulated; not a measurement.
{"formula": "Zr5AgSn3", "space_group": "P6_3/mcm", "property": "Mössbauer parameters", "of": {"nucleus": "119Sn"}, "method": {"name": "r²SCAN", "program": "dft", "known_error": "In our tests its isomer shifts missed 27 measured ones by 0.12 mm/s on average, and its splittings were typically a quarter off, and too large for tin(II)."}, "notes": ["The parameters are for atoms at rest. Velocities are for the γ ray of 23.87 keV. The splitting has the sign of eQVzz, for the excited level's tabulated quadrupole moment Q of −132 mb (Stone, IAEA, INDC(NDS)-0833, 2021).", "The isomer shift is against CaSnO₃ or SnO₂, from the density at the nucleus by a straight line that is fitted to the measured shifts of 27 sites. How well it ranks similar crystals hasn't been tested.", "Spin–orbit coupling is left out, which can move the gradients at and beside Sn. In our tests it moved some heavy elements' by next to nothing, and Bi's in Bi₂Se₃ by over half."], "structure": {"cell": {"a": 8.735, "c": 5.925}, "sites": [["Zr", "4d", "1/3", "2/3", 0], ["Zr", "6g", 0.2843, 0, 0.25], ["Ag", "2b", 0, 0, 0], ["Sn", "6g", 0.6235, 0, 0.25]], "relaxed_in": "r²SCAN", "starting_structure": "a calculated one from the Materials Cloud three-dimensional crystals database, as copied in the data set Massive Atomic Diversity"}, "values": {"sites": {"Sn": {"isomer_shift_mm_per_s": 1.68, "quadrupole_splitting_mm_per_s": -0.5, "Vzz_1e21_V_per_m2": 5.51, "asymmetry": 0.78, "Vzz_axis": "along c"}}}, "ground_state": {"method": "r²SCAN", "program": "dft", "energy_above_hull_meV_per_atom": 13, "magnetic_order": "none"}, "notes_on_the_results": {"notes": ["By Löwdin's projections, Sn's valence shell holds 1.34 s and 3.18 p electrons, of which the p orbital along the axis of Vzz holds 1.02 electrons, and the two across it 1.08 each on average. These counts move charge from anions to cations, so they compare only between sites with like neighbours, and to about 0.03 electron. In our tests an imbalance of under 0.2 electron followed the gradient poorly. In a few test crystals an s electron was worth about +3.6 mm/s of shift, and a p electron −0.4."]}, "run_times": {"this_property": ["r²SCAN single point with electric field gradients, 2 runs (18 atoms): 11 s (704 k-points) and 11 s (324 k-points) on 16 vCPUs (AMD EPYC).", "r²SCAN single point (18 atoms, 324 k-points): 18 s on 16 vCPUs (AMD EPYC).", "Together these used 11 vCPU-minutes."]}}